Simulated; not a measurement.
{"formula": "Sr2BiBr", "space_group": "R-3m", "property": "orbital make-up of the electronic states", "method": {"name": "r²SCAN+rVV10, with Löwdin's projections of the states", "program": "our DFT code", "known_error": "In our tests on 61 crystals, our DFT code and VASP agreed within 0.05 eV on a centre and 1 point on a share nine times in ten, but another choice of orbitals often changes a share by 10 to 60% of itself, and typically moves a centre by 0.1 eV, or by 0.3 for an early metal's d and 0.7 for a metal's p."}, "notes": ["Our DFT code projects the states on free atoms' orbitals, made orthogonal by Löwdin's method, and our own script averages over energy, so counts and shares are approximate.", "A shell's centre is the mean energy of the middle 80% of its filled states, over all its element's atoms, and its marks are the means around their 10% and 90% points. Its count includes its share of the bonds, so a formally empty shell has one too.", "Energies are from the valence-band top, and states are counted down to −17 eV. A shell may have gaps between its marks, so its centre is a mean and needn't be a level. Weight in a distant band can pull a mark far out, and the centre too.", "The shares of the highest filled and the lowest empty state are means over any states that are degenerate with them. Those within 0.3 eV can differ, since a flatter band nearby can outweigh that state.", "The empty d shell of Sr is projected on for the shares, and not for the counts.", "The d shell of Sr is wide enough to take in part of the neighbours' states, so its weight in the filled states can be too high.", "These states are calculated without spin–orbit coupling, which would split Bi 6p and Br 4p, and could mix or swap the make-up of the band edges.", "The remaining notes are on the crystal's structure and ground state.", "The ground state's two gaps alone don't show whether spin–orbit coupling has inverted the bands.", "Without spin–orbit coupling, the gap in r²SCAN+rVV10 of a compound of Pb, Bi or Po can be far wider than the real one, as it is in PbTe and Bi₂Te₃.", "With spin–orbit coupling a gap in r²SCAN+rVV10 is usually too narrow, unless the bands are inverted, so it needn't be nearer the real one than the gap without."], "caution": "Some of these results are doubtful; see the notes after them.", "values": {"filled_shells": {"Bi 6s": {"electrons_per_atom": 1.8, "centre_eV": -9.51, "lower_mark_eV": -9.7, "upper_mark_eV": -9.4}, "Bi 6p": {"electrons_per_atom": 5.0, "centre_eV": -0.88, "lower_mark_eV": -1.6, "upper_mark_eV": -0.3}, "Br 4p": {"electrons_per_atom": 5.7, "centre_eV": -4.85, "lower_mark_eV": -5.2, "upper_mark_eV": -4.7}}, "shares_within_0.3_eV_of_the_valence_band_top_percent": {"Bi 6p": 66, "Sr 4d": 32, "Br 4p": 1, "the rest": 1}, "shares_within_0.3_eV_of_the_conduction_band_bottom_percent": {"Sr 4d": 20, "Bi 6s": 10, "Bi 6p": 5, "Br 4p": 1, "the rest": 64}, "shares_of_the_highest_filled_state_percent": {"Bi 6p": 67, "Sr 4d": 29, "Br 4p": 4, "the rest": 1}, "shares_of_the_lowest_empty_state_percent": {"Bi 6s": 15, "Sr 4d": 5, "the rest": 80}}, "structure": {"cell": {"a": 4.84, "c": 21.862}, "sites": [["Sr", "6c", 0, 0, 0.2555], ["Bi", "3a", 0, 0, 0], ["Br", "3b", 0, 0, 0.5]], "relaxed_in": "r²SCAN+rVV10", "starting_structure": "a calculated one, made by putting other elements into a structure from the Materials Project or the Crystallography Open Database and relaxing it with the learned potential PET-OMat"}, "ground_state": {"method": "r²SCAN+rVV10", "program": "our DFT code", "energy_above_hull_meV_per_atom": 72, "magnetic_order": "none"}, "notes_on_the_results": {"notes": ["The rest of the states lies in shells that aren't named, such as most elements' outer s, or in no orbital, as between the atoms. At the conduction-band bottom it is so large that the named shells are a poor description. Most metals' empty p shells aren't projected on, so their neighbours' counts and shares take in part of that weight.", "The remaining notes are on the crystal's structure and ground state.", "Another structure of this formula, one from OQMD in space group I4_1/amd, lies 38 meV per atom below the crystal."]}, "run_times": {"this_property": ["Our DFT code, r²SCAN+rVV10 single point with density of states, 2 runs (4 atoms, 7×7×7 k-mesh, 14×14×14 k-mesh for the density of states): 10 to 18 s each on 16 vCPUs (Intel Xeon).", "Of these, the runs added for the analysis of the shells (methods run: r²SCAN+rVV10) used 2.7 vCPU-minutes.", "Of these, the runs added for the analysis of the band edges (methods run: r²SCAN+rVV10) used 4.8 vCPU-minutes.", "A calculation may also rest on runs that weren't added for it."]}}